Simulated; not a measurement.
{"formula": "CsPt2Se3", "space_group": "R-3m", "property": "band gap under pressure", "method": {"name": "r²SCAN+rVV10, from cells of slightly less and more volume with the shape and atoms relaxed, at 0 K", "program": "dft", "known_error": "In our tests of r²SCAN on nine mostly stiff crystals without moments, the gap's dE/d ln V was on average 1.0 eV from the measured one and its dE/dP 7 meV per GPa, though a soft crystal's error per GPa can be many times that."}, "notes": ["The slopes leave out spin–orbit coupling, which can change them.", "The remaining notes are on the crystal's structure and ground state.", "The gap in r²SCAN+rVV10 is typically 20 to 30% too narrow, by our tests.", "With spin–orbit coupling a gap in r²SCAN+rVV10 is usually too narrow, so it needn't be nearer the real one than the gap without."], "values": {"gap_slope_with_pressure_meV_per_GPa": -43.4, "gap_slope_with_log_volume_eV": 1.26, "least_direct_gap_slope_with_log_volume_eV": 1.26, "hydrostatic_bulk_modulus_GPa": 29.0}, "structure": {"cell": {"a": 7.399, "c": 21.166}, "sites": [["Cs", "6c", 0, 0, 0.1995], ["Pt", "3a", 0, 0, 0], ["Pt", "9e", 0.5, 0, 0], ["Se", "18h", 0.1624, 0.8376, 0.6075]], "relaxed_in": "r²SCAN+rVV10", "starting_structure": "a calculated one from the Materials Project"}, "ground_state": {"method": "r²SCAN+rVV10", "program": "dft", "energy_above_hull_meV_per_atom": 0, "band_gap_eV": 1.19, "band_gap_with_spin_orbit_eV": 1.0, "magnetic_order": "none"}, "notes_on_the_results": {"notes": ["With 2% less and more volume (steps of 0.02 in ln V), and the shape and atoms relaxed, the pressure changes by +0.62 and −0.54 GPa, which is a bulk modulus of 29.0 GPa. Each 1% of volume changes a by 0.14% and c by 0.71%.", "The r²SCAN+rVV10 gap changes by −27 meV when squeezed and by +23 meV when stretched, so dE/d ln V is 1.26 eV and dE/dP is −43.4 meV per GPa.", "The gap stays direct, so the least direct gap has nearly the same slope."]}, "run_times": {"this_property": ["r²SCAN+rVV10 relaxation in a fixed cell, 5 runs (12 atoms, 5×5×5 k-mesh): from 11 s to 15 s (both of those: 3 steps) on 16 vCPUs (AMD EPYC), summing to 64 s.", "r²SCAN+rVV10 single point with band energies, 3 runs (12 atoms, 3×3×3 k-mesh, bands at 14 k-points): 8 to 12 s each on 4 vCPUs (AMD EPYC), summing to 32 s.", "Together these used 19 vCPU-minutes."]}}